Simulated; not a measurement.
{"formula": "LaPdPtSi", "space_group": "P4/nmm", "property": "plasma frequency and Fermi velocity", "method": {"name": "r²SCAN", "program": "The DFT code and BoltzTraP2 26.3.1", "known_error": "In our tests on 28 metals, its plasma frequencies missed the measured ones by 13% in the median and were mostly too high, most of all in the magnets Fe and FeSn, at 1.7 and 2.6 times the measured."}, "notes": ["BoltzTraP2 interpolated the bands from 780 irreducible k-points. The sums over the Fermi surface are at 300 K, without spin–orbit coupling. The plasma frequency is Drude's, unscreened. All electrons are taken to have one mean free path λ, which isn't calculated. Correlations that make electrons heavier are left out."], "structure": {"origin_choice": 2, "cell": {"a": 4.117, "c": 9.682}, "sites": [["La", "2c", 0.25, 0.25, 0.2886], ["Pd", "2a", 0.75, 0.25, 0], ["Pt", "2c", 0.25, 0.25, 0.6174], ["Si", "2c", 0.25, 0.25, 0.8651]], "relaxed_in": "r²SCAN", "starting_structure": "a calculated one from the Alexandria database"}, "values": {"plasma_frequency_eV": 4.47, "rms_fermi_velocity_1e5_m_per_s": 5.76, "resistivity_times_mean_free_path_1e-16_ohm_m2": 14.6, "lowest_plasma_frequency_eV": 4.3, "highest_plasma_frequency_eV": 4.56, "resistivity_times_mean_free_path_along_best_axis_1e-16_ohm_m2": 13.4, "resistivity_times_mean_free_path_along_worst_axis_1e-16_ohm_m2": 17.9}, "ground_state": {"method": "r²SCAN", "program": "dft", "energy_above_hull_meV_per_atom": 105, "magnetic_order": "none"}, "notes_on_the_results": {"notes": ["The plasma frequency is 4.56 eV in the ab plane and 4.30 along c, with a root mean square of 4.47. On their own k-mesh, these sums have 0.47 states per eV and atom at the Fermi level.", "The resistivity times λ is 13.4 × 10⁻¹⁶ Ω m² in the ab plane and 17.9 along c, with a harmonic mean of 14.6."]}, "run_times": {"this_property": ["r²SCAN single point with band energies, 2 runs (8 atoms, 256 k-points): 19 s (bands at 56 k-points) and 22 s (bands at 126 k-points) on 4 vCPUs (Intel Xeon).", "r²SCAN single point with band energies, 5 runs (8 atoms, 256 k-points): from 11 s (bands at 780 k-points) to 17 s (bands at 320 k-points) on 16 vCPUs, summing to 74 s.", "BoltzTraP2, band interpolation and Boltzmann transport, 4 runs (8 atoms): from 4 s (7 bands, 56 irreducible k-points) to 9 s (8 bands, 780 irreducible k-points) on 4 vCPUs (AMD EPYC), summing to 23 s.", "Together these used 24 vCPU-minutes."]}}